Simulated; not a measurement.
{"material": "amorphous Y₀.₈Si₀.₂O₁.₆ on 4H-SiC", "family": "amorphous insulators on GaN and silicon carbide", "design": {"channel": "4H-SiC", "host": "Y", "guest": "Si", "share": 0.2, "nitrogen": 0}, "what": "one cell of amorphous Y₀.₈Si₀.₂O₁.₆", "formula": "Y32O64Si8", "method": "Quenched from the melt with the learned potential PET-MAD, which also gave the vibrations, and relaxed with its cell in r²SCAN (our DFT code). The gap with vibrations is from one snapshot, so its difference from the gap at rest is noisy. A gap is at Γ. It passes over one filled level for every 20 anions, and up to as many empty ones that are spread over fewer than ten atoms. The optical permittivity is from r²SCAN in VASP.", "check_against_measurements": {"summary": "Barriers for holes were compared with 18 photoemission values from three groups, mostly of simple oxides on GaN. A change of insulator within one group's values was 0.63 eV off, against 1.03 eV for predicting no change, but among the metal oxides alone it was hardly better than predicting no change. Barriers for electrons failed the same check (1.6 eV off, no better than no change), and oxynitrides, the interface's own dipole and the other properties are unchecked.", "properties": {"barrier for holes": {"bar": "missed, with an error in a change of 0.63 eV, where 0.5 was allowed and predicting no change gives 1.03", "least_change_taken_as_resolved": "0.65 eV"}}, "failed": {"barrier for electrons": "an error in a change of 1.63 eV, against a bar of 0.50 and 1.60 for predicting no change"}}, "known_limit": "Against 12 measured cases on GaN and SiC, ten of this method's conduction edges were within about 0.8 eV, as often high as low. MgO's was about 3 eV too low, and that of an oxide of Al and Ti 1.5 eV too high. So a change in the barrier for electrons between insulators was no better than predicting none.", "caveats": ["By our own rule, a cell is partly crystallised if its cations' strongest Bragg peak is over half a perfect crystal's. Glassy ones have 0.15 to 0.4 of it, and some lie between.", "The hybrid's gaps of these glasses can miss those of real films by about 2 eV either way. Silica's is 9.9 eV against a measured 8.9 (Afanas'ev and Stesmans, 2000), and MgO's barriers on GaN are 2.3 eV for holes and 0.1 for electrons, against a measured 1.2 and 2.8 (Supardan and colleagues, 2019)."], "quench_ps": 13.8, "partly_crystallised": false, "density_g_cm3": 4.591, "optical_permittivity_zz": 3.493, "gap_ev": {"r2scan": 4.328, "hse06": 5.32, "dielectric_dependent_pbe0": 6.387, "dielectric_dependent_pbe0_with_vibrations": 6.013}, "cations": {"Si": {"anions_around": 4.0, "median_bond_angstrom": 1.634}, "Y": {"anions_around": 6.406, "median_bond_angstrom": 2.303}}, "largest_force_left_ev_angstrom": 0.051, "structure_from_learned_potential": {"lattice_angstrom": [[11.386, 0.0, 0.0], [0.0, 11.386, 0.0], [0.0, 0.0, 11.386]], "sites_fractional": [["O", 0.4653, 0.7712, 0.8246], ["O", 0.0801, 0.8057, 0.101], ["O", 0.1182, 0.758, 0.3916], ["O", 0.0769, 0.5205, 0.8832], ["O", 0.6918, 0.7904, 0.014], ["O", 0.3688, 0.8027, 0.1361], ["Y", 0.5629, 0.7402, 0.1495], ["Y", 0.9394, 0.1857, 0.7668], ["Y", 0.7408, 0.6639, 0.3973], ["O", 0.5902, 0.0411, 0.9384], ["Y", 0.2907, 0.1185, 0.9409], ["O", 0.225, 0.1285, 0.4437], ["O", 0.5655, 0.272, 0.9604], ["Y", 0.0246, 0.6742, 0.545], ["Y", 0.1118, 0.3412, 0.971], ["O", 0.6138, 0.2004, 0.5776], ["Y", 0.3316, 0.7485, 0.9537], ["Y", 0.4877, 0.5324, 0.3747], ["O", 0.725, 0.5737, 0.7241], ["O", 0.9331, 0.6501, 0.7409], ["Si", 0.612, 0.0598, 0.5728], ["Y", 0.6492, 0.3967, 0.5914], ["Y", 0.9895, 0.7013, 0.9651], ["O", 0.6829, 0.9875, 0.471], ["O", 0.1523, 0.7285, 0.8574], ["O", 0.7023, 0.5084, 0.9854], ["Y", 0.8885, 0.9557, 0.4887], ["O", 0.9667, 0.8941, 0.8944], ["O", 0.7482, 0.7915, 0.7825], ["O", 0.3305, 0.8895, 0.3625], ["Si", 0.8024, 0.6941, 0.6967], ["O", 0.5197, 0.3557, 0.4303], ["O", 0.8225, 0.7378, 0.5627], ["O", 0.4812, 0.6174, 0.0088], ["Y", 0.0504, 0.9871, 0.0482], ["O", 0.7764, 0.3442, 0.4443], ["Si", 0.6925, 0.4779, 0.1242], ["O", 0.6316, 0.5563, 0.4984], ["O", 0.1637, 0.5999, 0.6616], ["Si", 0.5633, 0.1467, 0.0302], ["O", 0.8708, 0.0217, 0.0989], ["O", 0.7886, 0.3786, 0.1706], ["O", 0.0239, 0.2879, 0.1466], ["Y", 0.2765, 0.7068, 0.2956], ["Y", 0.4425, 0.9387, 0.7318], ["Y", 0.1222, 0.1747, 0.2825], ["Si", 0.1728, 0.5934, 0.8036], ["O", 0.2633, 0.392, 0.0883], ["O", 0.5673, 0.4112, 0.1631], ["O", 0.3462, 0.6281, 0.4586], ["Y", 0.1192, 0.912, 0.7593], ["O", 0.9992, 0.2855, 0.4042], ["Y", 0.4022, 0.2074, 0.4629], ["Y", 0.7402, 0.9947, 0.2414], ["O", 0.5527, 0.7136, 0.3387], ["O", 0.8086, 0.1553, 0.332], ["O", 0.8872, 0.1492, 0.5546], ["O", 0.0946, 0.0889, 0.6776], ["O", 0.2814, 0.9401, 0.8828], ["O", 0.5026, 0.7983, 0.5976], ["O", 0.3631, 0.5368, 0.2253], ["O", 0.4159, 0.1456, 0.7775], ["Y", 0.4402, 0.4291, 0.0048], ["Si", 0.3792, 0.285, 0.7495], ["O", 0.5005, 0.361, 0.7396], ["O", 0.7704, 0.3193, 0.7276], ["O", 0.6646, 0.1545, 0.1318], ["Y", 0.6229, 0.6652, 0.8811], ["O", 0.3026, 0.3138, 0.8703], ["Si", 0.8672, 0.2342, 0.4398], ["Y", 0.6334, 0.1971, 0.7927], ["O", 0.2718, 0.8604, 0.6439], ["Y", 0.6349, 0.2705, 0.2979], ["O", 0.4953, 0.1324, 0.319], ["O", 0.0957, 0.1458, 0.9269], ["O", 0.9273, 0.5986, 0.3847], ["O", 0.2075, 0.065, 0.1418], ["Y", 0.7628, 0.9387, 0.9102], ["O", 0.2615, 0.3278, 0.3134], ["O", 0.6407, 0.0144, 0.7053], ["Y", 0.849, 0.2211, 0.0605], ["O", 0.5696, 0.9196, 0.2234], ["Y", 0.3883, 0.9971, 0.2076], ["O", 0.0286, 0.0054, 0.3667], ["O", 0.9445, 0.6054, 0.1253], ["O", 0.6977, 0.5902, 0.213], ["O", 0.1436, 0.5257, 0.2516], ["O", 0.47, 0.0329, 0.5515], ["Y", 0.3619, 0.6836, 0.6391], ["Y", 0.959, 0.4558, 0.2511], ["Y", 0.1804, 0.9386, 0.4752], ["Y", 0.5114, 0.8749, 0.4304], ["O", 0.8267, 0.8404, 0.3283], ["Si", 0.2555, 0.4401, 0.2249], ["O", 0.4295, 0.1323, 0.0743], ["O", 0.0183, 0.3464, 0.6974], ["O", 0.0267, 0.8632, 0.5899], ["O", 0.3052, 0.2922, 0.6278], ["Y", 0.1236, 0.2464, 0.5737], ["Y", 0.9815, 0.747, 0.255], ["O", 0.3097, 0.573, 0.8363], ["Y", 0.8856, 0.4556, 0.7928], ["O", 0.8019, 0.1277, 0.8837], ["O", 0.9268, 0.3279, 0.9246]]}, "structure_after_r2scan": {"lattice_angstrom": [[11.391, -0.077, -0.146], [-0.077, 11.358, 0.043], [-0.146, 0.043, 11.448]], "sites_fractional": [["O", 0.4666, 0.7756, 0.8294], ["O", 0.0753, 0.8087, 0.0983], ["O", 0.1148, 0.761, 0.3862], ["O", 0.0806, 0.5198, 0.8794], ["O", 0.6892, 0.792, 0.0153], ["O", 0.3663, 0.8051, 0.136], ["Y", 0.5588, 0.739, 0.1513], ["Y", 0.9432, 0.1835, 0.7685], ["Y", 0.7401, 0.6604, 0.3949], ["O", 0.5918, 0.0409, 0.943], ["Y", 0.2909, 0.1199, 0.9391], ["O", 0.2279, 0.131, 0.4462], ["O", 0.5734, 0.2718, 0.9627], ["Y", 0.0193, 0.6793, 0.5387], ["Y", 0.1133, 0.3434, 0.9712], ["O", 0.6178, 0.1934, 0.5816], ["Y", 0.3315, 0.7504, 0.9528], ["Y", 0.4791, 0.5285, 0.3848], ["O", 0.7253, 0.5679, 0.7272], ["O", 0.9322, 0.6541, 0.7483], ["Si", 0.6168, 0.0523, 0.5819], ["Y", 0.6527, 0.3926, 0.5916], ["Y", 0.9872, 0.7043, 0.9586], ["O", 0.6866, 0.9786, 0.4855], ["O", 0.1511, 0.73, 0.8569], ["O", 0.6756, 0.503, 0.9923], ["Y", 0.8913, 0.9631, 0.4795], ["O", 0.9658, 0.8989, 0.8895], ["O", 0.7457, 0.7869, 0.7826], ["O", 0.3324, 0.8897, 0.3637], ["Si", 0.8002, 0.69, 0.6991], ["O", 0.5191, 0.3503, 0.436], ["O", 0.8215, 0.7281, 0.5641], ["O", 0.4739, 0.6201, 0.0094], ["Y", 0.0497, 0.9906, 0.0455], ["O", 0.7751, 0.3384, 0.4439], ["Si", 0.6868, 0.476, 0.1308], ["O", 0.6347, 0.5515, 0.4965], ["O", 0.153, 0.6053, 0.6582], ["Si", 0.5651, 0.1463, 0.032], ["O", 0.8723, 0.0255, 0.0959], ["O", 0.7875, 0.3792, 0.1704], ["O", 0.0233, 0.2891, 0.1438], ["Y", 0.2743, 0.7092, 0.2942], ["Y", 0.4396, 0.9385, 0.7342], ["Y", 0.1258, 0.1788, 0.281], ["Si", 0.1704, 0.5971, 0.799], ["O", 0.2668, 0.3997, 0.0849], ["O", 0.5641, 0.4078, 0.1748], ["O", 0.34, 0.6278, 0.4606], ["Y", 0.1179, 0.9116, 0.7555], ["O", 0.9984, 0.2886, 0.3999], ["Y", 0.4084, 0.1992, 0.4757], ["Y", 0.743, 0.9914, 0.2317], ["O", 0.5497, 0.7085, 0.3399], ["O", 0.8079, 0.1447, 0.3394], ["O", 0.8986, 0.1521, 0.5548], ["O", 0.0986, 0.0902, 0.6832], ["O", 0.2808, 0.942, 0.8808], ["O", 0.5, 0.7946, 0.6017], ["O", 0.364, 0.544, 0.2286], ["O", 0.4173, 0.1452, 0.7778], ["Y", 0.4487, 0.4285, 0.0069], ["Si", 0.3828, 0.2853, 0.7506], ["O", 0.5062, 0.3583, 0.7365], ["O", 0.7765, 0.3153, 0.7256], ["O", 0.6647, 0.154, 0.1372], ["Y", 0.6199, 0.6641, 0.8834], ["O", 0.3118, 0.3157, 0.8713], ["Si", 0.8695, 0.2334, 0.4387], ["Y", 0.6362, 0.1977, 0.7954], ["O", 0.2693, 0.8617, 0.6431], ["Y", 0.6312, 0.2652, 0.304], ["O", 0.4913, 0.1291, 0.325], ["O", 0.097, 0.1506, 0.9264], ["O", 0.9264, 0.5969, 0.3783], ["O", 0.2087, 0.0692, 0.1411], ["Y", 0.7587, 0.9385, 0.9042], ["O", 0.2558, 0.3363, 0.309], ["O", 0.6428, 0.0111, 0.7166], ["Y", 0.8467, 0.2252, 0.0571], ["O", 0.5697, 0.9178, 0.2277], ["Y", 0.3887, 0.998, 0.2092], ["O", 0.0326, 0.0138, 0.3629], ["O", 0.9403, 0.6044, 0.1156], ["O", 0.6993, 0.5924, 0.2116], ["O", 0.1435, 0.5338, 0.2396], ["O", 0.4744, 0.0256, 0.5559], ["Y", 0.356, 0.6844, 0.6394], ["Y", 0.9609, 0.456, 0.2456], ["Y", 0.1823, 0.9387, 0.4713], ["Y", 0.5148, 0.8698, 0.4337], ["O", 0.8284, 0.8403, 0.3263], ["Si", 0.2552, 0.4475, 0.2196], ["O", 0.4315, 0.1328, 0.0738], ["O", 0.0244, 0.3432, 0.6982], ["O", 0.0258, 0.8679, 0.5826], ["O", 0.3053, 0.2918, 0.6298], ["Y", 0.1229, 0.2437, 0.5728], ["Y", 0.9769, 0.7443, 0.2474], ["O", 0.3096, 0.5804, 0.8232], ["Y", 0.8958, 0.4535, 0.7839], ["O", 0.8038, 0.1291, 0.8845], ["O", 0.9274, 0.3322, 0.9236]]}, "run_times": ["r²SCAN and HSE06 on the channel's crystal in our DFT code (8 atoms): 8 s on 16 vCPUs (Intel Xeon).", "melt, quench and vibrations of the glass with PET-MAD, 6 runs (104 atoms): 2,905 to 3,006 s each on 4 vCPUs (AMD EPYC).", "r²SCAN relaxation of the glass in our DFT code, 6 runs (104 atoms): 149 to 583 s each on 16 vCPUs (AMD EPYC, Intel Xeon).", "levels of the glass in our DFT code, once with HSE06 and twice with dielectric-dependent PBE0, 6 runs (104 atoms): 224 to 432 s each on 16 vCPUs (AMD EPYC, Intel Xeon).", "melt and quench of the insulator on the channel with PET-MAD, 10 runs (271 atoms): 618 to 1,566 s each on 16 vCPUs (AMD EPYC, Intel Xeon).", "r²SCAN relaxation of the stack in our DFT code, 10 runs (367 atoms): 210 to 615 s each on 16 vCPUs (AMD EPYC, Intel Xeon)."]}